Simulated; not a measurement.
{"formula": "ZrNi", "space_group": "Cmcm", "property": "sound speeds, the Debye temperature, and rough estimates of the thermal conductivity", "method": {"name": "Christoffel's equation for sound, starting from the crystal as relaxed in revPBE", "program": "dft", "run_in": "revPBE", "by_quantity": ["Debye temperature, longitudinal speed of sound, transverse speed of sound: revPBE, from the elastic constants"], "in_general": "The elastic constants, from strained cells in the ground state's own method, give the speeds and the Debye temperature. Cahill's model gives the conductivity of a glass, and Slack's formula a rough one for the crystal, with no scattering calculated and the anharmonicity guessed from Poisson's ratio. In our test on 51 measured crystals, with r²SCAN's elastic constants, Slack's was typically off by a factor of 2.6, either way. The ground state's own program gives the stresses. Our own scripts fit the elastic constants to them, and apply the published formulas."}, "structure": {"cell": {"a": 3.317, "b": 10.053, "c": 4.098}, "sites": [["Zr", "4c", 0, 0.139, 0.25], ["Ni", "4c", 0, 0.4169, 0.25]], "relaxed_in": "revPBE", "starting_structure": "a measured one from the Crystallography Open Database"}, "values": {"longitudinal_sound_speed_of_a_polycrystal_in_km/s": 4.98, "shear_sound_speed_of_a_polycrystal_in_km/s": 2.22, "Debye_mean_of_the_sound_speeds_in_km/s": 2.45, "highest_sound_speed_in_any_direction_in_km/s": 5.58, "lowest_sound_speed_in_any_direction_in_km/s": 1.13, "acoustic_impedance_of_a_polycrystal_in_MRayl": 36.3, "Debye_temperature_from_the_elastic_constants_in_K": 284, "least_lattice_thermal_conductivity_at_300_K_by_Cahill's_model_in_W/(m_K)": 0.72, "lattice_thermal_conductivity_at_300_K_by_Slack's_formula_in_W/(m_K)": null}, "notes_on_the_results": {"notes": ["Sound, from the elastic constants by the DFT code's revPBE: in a polycrystal 4.98 km/s lengthwise and 2.22 in shear, from a bulk modulus of 133 GPa, a shear modulus of 35.8 GPa and a density of 7.29 g/cm³. Its acoustic impedance is 36.3 MRayl.", "The three waves' speeds in km/s are 4.87, 2.97 and 1.13 along a; 5.08, 3.26 and 1.13 along b; 5.09, 3.26 and 2.97 along c. Over all directions they range from 1.13 to 5.58.", "Debye temperature: 284 K, from a mean speed of 2.45 km/s, which is over the single crystal's directions and weights the slowest waves most.", "Cahill's model gives 0.72 W/(m K) at 300 K for the conductivity that its lattice would have as a glass, which is roughly the least that it could have.", "In revPBE it is a metal, whose electrons carry and scatter heat, so Slack's estimate is left out."]}, "run_times": {"this_calculation": ["revPBE relaxation in a fixed cell for the elastic constants, 6 runs (4 atoms, 8,712 k-points): from 43 s (4 steps) to 74 s (5 steps) on 16 vCPUs (AMD EPYC), summing to 5.8 min."]}}